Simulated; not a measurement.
{"formula": "Ba2Pd3As3", "space_group": "Immm", "property": "optical response and colour of a metal", "method": {"name": "r²SCAN", "program": "dft", "known_error": "In our tests on 21 metals, its reflectance near 633 nm missed the measured one by 4 percentage points in the median, but by 19 to 28 in copper, TiN and AuAl₂, and in an earlier test by 38 in VN."}, "notes": ["The spectrum is that of independent particles, without local fields or spin–orbit coupling. The free electrons' damping isn't calculated, but taken as 0.1 eV. The transitions between bands are smeared by 0.1 eV, and their lifetimes, which would smooth peaks and dips, are left out.", "A reflectance is a flat surface's at normal incidence, and the colour is that of its mirror reflection in daylight. They and ε are means over polarisations. The film is free-standing and has that mean ε, and the sunlight is AM1.5G. The sphere is far smaller than the wavelength, and a value for a range is a mean over photon energy.", "The lowest plasmon is taken as the first energy at which ε₁ rises through zero with an ε₂ under 2, or under 5 if that zero is sharp. The strongest peak of energy loss can lie far higher. Over 8 eV ε₁ often grazes zero, so the plasmon can be many eV wide, and another zero could have counted. Its energy hasn't been tested against measurement."], "values": {"unscreened_plasma_energy_of_free_electrons_eV": 3.24, "least_unscreened_plasma_energy_over_polarisations_eV": 2.64, "polarisation_of_plasmon_and_onset": "along a", "lowest_plasmon_eV": 12.36, "interband_onset_eV": null, "reflectance_percent": {"450 nm": 38, "550 nm": 41, "633 nm": 41, "650 nm": 42}, "permittivity_at_633_nm": {"ε1": 2.2, "ε2": 11}, "interband_ε2": {"0.5 eV": 31, "0.75 eV": 21, "1 eV": 12, "1.25 eV": 13, "1.5 eV": 13, "2 eV": 10, "3 eV": 7.8, "5 eV": 7.1}, "colour_CIELAB": {"L*": 70, "a*": -1, "b*": 2, "C*": 3}, "sunlight_absorbed_by_an_opaque_piece_percent": 55, "daylight_through_a_10_nm_film_percent": 40, "width_of_hyperbolic_range_eV": 0.0, "absorption_of_a_small_sphere_in_water_um2_per_um3": {"400 to 700 nm": 20, "700 to 1350 nm": 8.3}, "mean_interband_ε2_from_800_to_2500_nm": 17}, "structure": {"cell": {"a": 4.465, "b": 4.518, "c": 36.175}, "sites": [["Ba", "4i", 0, 0, 0.1765], ["Ba", "4j", 0.5, 0, 0.0716], ["Pd", "2a", 0, 0, 0], ["Pd", "2c", 0.5, 0.5, 0], ["Pd", "4j", 0.5, 0, 0.2504], ["Pd", "4j", 0.5, 0, 0.391], ["As", "4i", 0, 0, 0.2849], ["As", "4i", 0, 0, 0.3579], ["As", "4j", 0.5, 0, 0.4615]], "relaxed_in": "r²SCAN", "starting_structure": "a calculated one, made by putting other elements into a structure from the Materials Project or the Crystallography Open Database and relaxing it with the learned potential PET-OMat"}, "ground_state": {"method": "r²SCAN", "program": "dft", "energy_above_hull_meV_per_atom": 0, "magnetic_order": "none"}, "notes_on_the_results": {"notes": ["The free electrons' plasma energy is 3.24 eV (3.7 along a, 3.3 along b and 2.6 along c). The plasmon is given for light polarised along a, where the crystal conducts best. That polarisation's ε₁ first rises through zero at 1.04 eV, but with an ε₂ of 12 that is too damped to count as a plasmon. The lowest zero that is sharp, or has little loss, is the plasmon at 12.36 eV.", "For light polarised along a, the ε₂ of the transitions between bands is already over 1 at 0.3 eV, the lowest energy that is looked at, so no onset is given. A clear window, in which it stays under 1 just above the plasmon, is looked for only where the plasmon lies under 5 eV.", "At 633 nm, by axis, ε is 3.7 + 10i along a, 6.8 + 7.7i along b and −3.8 + 14i along c. Depending on the polarisation, it reflects 37% along a, 32% along b and 54% along c, a contrast of 22 points.", "The absorption of a small sphere of it in water has no strong, clear peak between 0.5 and 5 eV, but rises to 47 μm² per μm³ by 5 eV. The sphere's plasmon needs ε₁ near −3.5 and a small ε₂.", "From 1.29 eV to 3.26 eV, ε₁ is negative for one polarisation and positive for another, and that is the widest of several such stretches. But to count as hyperbolic it has to be larger in size than ε₂ in both, and no such range is 0.05 eV wide. Within that stretch it comes nearest at 2.68 eV, where ε is 3.3 + 8.1i along a, 6.7 + 8.9i along b and −3.5 + 7.9i along c."]}, "run_times": {"this_property": ["r²SCAN single point with independent-particle optics (16 atoms, 160 k-points, 80-point k-mesh for the optics, 274 bands, k·p interpolation between the k-points): 4.3 min on 4 vCPUs (AMD EPYC)."]}}